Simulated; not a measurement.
{"formula": "BaAg6F12", "space_group": "R-3m", "property": "a calculation that gave no result", "of": {"calculation": "the phonons' Boltzmann equation", "settings": {"functional": "r2SCAN", "temperature": 300, "grain": 100}}, "method": {"name": "the phonons' Boltzmann equation, for the crystal as relaxed in r²SCAN", "program": "dft"}, "notes": ["The remaining notes are on the crystal's structure and ground state.", "r²SCAN can choose the wrong magnetic order, or give one to a crystal that really has none."], "caution": "The crystal's structure or ground state is in some doubt; see the notes after the results.", "structure": {"cell": {"a": 11.187, "c": 7.666}, "sites": [["Ag", "18h", 0.1249, 0.8751, 0.6556], ["Ba", "3a", 0, 0, 0], ["F", "18f", 0.2468, 0, 0], ["F", "18h", 0.0824, 0.9176, 0.3244]], "relaxed_in": "r²SCAN", "starting_structure": "a calculated one from the Alexandria database"}, "ground_state": {"method": "r²SCAN", "program": "dft", "energy_above_hull_meV_per_atom": 16, "magnetic_order": "antiferromagnetic"}, "notes_on_the_results": {"notes": ["The conductivity isn't settled, since in 2 of the first 2 pairs of displaced supercells the electrons settled with other magnetic moments than the crystal's at rest.", "The remaining notes are on the crystal's structure and ground state.", "In r²SCAN, a gap as narrow as this crystal's is often half the real one, or less."]}, "run_times": {"this_calculation": ["Drawing of randomly displaced supercells: 2 s on 4 vCPUs (AMD EPYC).", "r²SCAN single point, 4 runs (spin-polarised): from 3.4 min to 4.6 min (both of those: 57 atoms, 32 k-points) on 16 vCPUs (AMD EPYC), summing to 15 min.", "Together these used 4.0 vCPU-hours."]}}